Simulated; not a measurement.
{"formula": "SrMnPtO6", "space_group": "P312", "property": "piezoelectric response", "method": {"name": "PBEsol+U (U = 3.9 eV on Mn and 2.5 eV on Pt), from the Berry phases and stresses of strained cells, the Born charges and the vibrations at Γ, at 0 K, in its magnetic order", "program": "dft", "known_error": "In our tests of r²SCAN on three crystals like wurtzite, d₃₃ was 2 to 20% from the measured one, and a soft crystal's coefficients, or those whose electrons' and atoms' parts largely cancel, can be much further off; none of those tests was on a magnet or was in PBEsol+U."}, "notes": ["The coefficients are the independent ones of one domain, in Voigt's notation, with x along a and y in the plane of a and b. e is for a held strain, and d for a free crystal. Both change sign in the inverted crystal.", "The values leave out spin–orbit coupling.", "The remaining notes are on the crystal's structure and ground state.", "With spin–orbit coupling a gap in r²SCAN is usually too narrow, so it needn't be nearer the real one than the gap without.", "The magnetic orders were compared without spin–orbit coupling, which is strong on Pt, and can change which is lowest.", "r²SCAN can choose the wrong magnetic order, or give one to a crystal that really has none."], "caution": "Some of these results are doubtful; see the notes after them.", "structure": {"cell": {"a": 5.086, "c": 5.348}, "sites": [["Sr", "1a", 0, 0, 0], ["Mn", "1d", "1/3", "2/3", 0.5], ["Pt", "1f", "2/3", "1/3", 0.5], ["O", "6l", 0.0113, 0.3863, 0.6979]], "relaxed_in": "r²SCAN", "starting_structure": "a calculated one from the Alexandria database"}, "values": {"largest_longitudinal_e_C_per_m2": null, "largest_longitudinal_d_pC_per_N": null, "largest_shear_d_pC_per_N": null, "size_of_hydrostatic_d_pC_per_N": null, "largest_longitudinal_g_mV_m_per_N": null, "largest_thickness_coupling_k2_percent": null, "largest_shear_thickness_coupling_k2_percent": null, "largest_clamped_film_e31f_C_per_m2": null, "largest_harvesting_figure_GPa": null, "e_C_per_m2": null, "d_pC_per_N": null}, "ground_state": {"method": "r²SCAN", "program": "dft", "energy_above_hull_meV_per_atom": 73, "magnetic_order": "antiferromagnetic"}, "notes_on_the_results": {"notes": ["Those differ slightly, which adds to the error of any difference between the runs, and can by itself fail a check.", "In r²SCAN the gap is under 0.3 eV, so the crystal was relaxed again in PBEsol+U, with a U of 3.9 eV on Mn and 2.5 eV on Pt. These results are for that crystal, and the structure that is given is the one from which it began. The new cell is 0.2% smaller, and its gap on the k-mesh is 0.11 eV. Part of any difference from a crystal whose values are in another functional is then the functional's.", "The numbers that follow are only as calculated, and are too unsure to count as results. In PBEsol+U the gap is only 0.09 eV, under our limit of 0.1 eV, below which the response to a field may not be converged.", "Piezoelectric stress coefficients, with x along a and y in the plane of a and b: e₁₄ = 0.03 and e₂₂ = −0.07 C/m². Strain coefficients, for a free crystal, as calculated but too unsure to count: d₁₄ = 0.2 and d₂₂ = −0.7 pC/N.", "Elastic constants, with the atoms free and no field: C₁₁ = 201, C₁₂ = 103, C₁₃ = 64.3, C₃₃ = 108, C₄₄ = 40.7 and C₁₅ = −15.0 GPa.", "The longitudinal e is largest in size along the lattice's [1 −1 0], at −0.07 C/m². Of that, +0.27 comes from the electrons with the atoms held, and −0.34 from the atoms' shifts, to which the vibration at 484 cm⁻¹ (94% O, by kinetic energy) gives −0.24.", "A plate's most nearly longitudinal thickness vibration has a coupling k² of under 0.1%, however the plate is cut. A shear thickness vibration's k² is under 0.1% in any cut.", "In a film that its substrate holds in the plane, the transverse coefficient e₃₁,f, which is the charge on its faces for a stretch in the plane, is up to 0.11 C/m² in size, with the film's normal along the lattice's [1 −1 0]. With that normal, e₃₁,f is +0.11 C/m² for a stretch along (x, y, z) = (0.49, 0.84, 0.24), against +0.02 for one across that. Of the +0.11, −0.11 comes from the electrons with the atoms held, and +0.22 from the atoms' shifts, to which the vibration at 609 cm⁻¹ (94% O, by kinetic energy) gives +0.23. The harvesting figure e₃₁,f²/ε is under 0.1 GPa.", "In size, the largest longitudinal d is 0.7 pC/N, along the lattice's [1 −1 0]. The largest voltage coefficient g of a plate with electrodes on its faces, which is d over the free crystal's permittivity, both along its normal, is 2.4 mV m/N, along the lattice's [1 −1 0]. The largest shear coefficient of any cut is 1.4 pC/N in size, with the field along (x, y, z) = (1.00, 0.00, 0.05), and the shear in a plane that contains the field. The crystal isn't polar, so an equal pressure on all sides gives no polarisation.", "No total e here reaches 0.1 C/m², and two programs' values can differ by 0.02 C/m², so e and the figures that follow from it are rough.", "The remaining notes are on the crystal's structure and ground state.", "Against the structure on which the magnetic orders were first compared, the lowest one's relaxation strains the crystal by up to 1.9% and shifts atoms by up to 0.08 Å.", "Without a U, the gap in r²SCAN of a compound with moments on an open d shell can be several times too narrow."]}, "run_times": {"this_property": ["r²SCAN+U single point, 12 runs (18 atoms, spin-polarised): from 12 s (32 k-points, light settings) to 62 s (48 k-points) on 4 vCPUs (Intel Xeon), summing to 6.8 min.", "r²SCAN+U single point (18 atoms, 256 k-points, spin-polarised): 20 s on 16 vCPUs (Intel Xeon).", "r²SCAN+U search for the lowest filling of the orbitals, 2 runs (18 atoms, 12 k-points, spin-polarised, light settings): 18 to 22 s each on 4 vCPUs (Intel Xeon).", "r²SCAN+U relaxation (18 atoms, 108 k-points, spin-polarised, 6 steps): 24 s on 16 vCPUs (Intel Xeon).", "PBEsol+U single point, 17 runs (18 atoms, spin-polarised): from 8 s (32 k-points, light settings) to 59 s (48 k-points) on 4 vCPUs (Intel Xeon), summing to 6.7 min.", "PBEsol+U search for the lowest filling of the orbitals, 2 runs (18 atoms, 12 k-points, spin-polarised, light settings): 15 to 17 s each on 4 vCPUs (Intel Xeon).", "PBEsol+U relaxation (18 atoms, 108 k-points, spin-polarised, 7 steps): 27 s on 16 vCPUs (Intel Xeon).", "PBEsol+U single point with band energies, 3 runs (18 atoms, 256 k-points, spin-polarised): from 14 s (bands at 42 k-points) to 39 s (bands at 87 k-points) on 16 vCPUs, summing to 90 s.", "PBEsol+U DFPT Γ-point phonons, permittivity and Born charges with their ground state (18 atoms, 256 k-points, further k-points of its own for the field's response, spin-polarised): 7.5 min on 16 vCPUs (Intel Xeon).", "PBEsol+U single point with Berry-phase polarisation (18 atoms, 405 k-points, spin-polarised): 22 s on 16 vCPUs (Intel Xeon).", "PBEsol+U single point with Berry-phase polarisation, 4 runs (18 atoms, 405 k-points, spin-polarised): 2.7 to 4.1 min each on 16 vCPUs, summing to 14 min.", "Together these used 7.5 vCPU-hours."]}}